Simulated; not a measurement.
{"title": "The binding of Zr–H pairs in Cu", "host": {"structure": "face-centred cubic", "space_group": "Fm-3m (225)", "sites_in_the_supercell": 108, "its_shortest_side_Å": 10.7}, "method": "Plane-wave PAW DFT in VASP 6.6.1, at 0 K and with no zero-point energy, in one periodic supercell of the ideal crystal. The learned potential PET-MAD proposed starts, and r²SCAN relaxed them. PBEsol and RPBE are single points on those structures, scaled to each one's own volume, and might themselves prefer others. All three share r²SCAN's corrections for a denser k-mesh and for elastic images. Relaxations were at a fixed lattice, at 420 eV on a 2×2×2 shifted mesh. The pairs' began shaken, and any symmetry that they nearly ended with was then made exact. The guests' values are from final single points at 500 eV, on a 4×4×4 shifted mesh, with Gaussian smearing of 0.2 eV extrapolated to none. The denser mesh is 6×6×6 shifted, with r²SCAN's density held, so VASP warns of its stress and forces, which aren't used. The potential relaxed 33 placings of the pair, and r²SCAN 5 of those: the nearest few, and the potential's lowest. So a lower form, or a bound one further apart, can have been missed. Of the forms that the potential's lowest led to, 2 lay over 0.12 eV above r²SCAN's lowest at the relaxations' settings, and went no further. Sites are compared without the correction for images, with a replaced atom going to the bulk. No run with a guest had spin.", "definitions": "A binding energy is the total energy of the two lone guests' cells, less that of the pair's cell and the perfect one, so it's positive where they attract. It's corrected for each cell's elastic energy with its periodic images, by point dipoles in an anisotropic continuum, from r²SCAN's stresses and stiffness in all three methods. Each guest is on the site that r²SCAN found lowest for it alone, of those listed as tried, and may shift in a pair. Only the lowest place of each sort is given, and another, such as a second kind of void, can lie within 0.03 eV. The host lacks only the atoms that the guests replace. No further vacancy, antisite or third guest takes part, and nothing precipitates, though any of those may lie far lower. Spins are collinear, with no spin–orbit coupling. A relaxation volume is that by which the free crystal would swell, and a moment is that in the atom's own sphere. A guest's neighbours are the host's atoms up to 0.35 Å beyond its nearest. A lone guest's offset of under 0.1 Å from its site may only be left from a shaken start.", "lab_check": "Pairs of a substitutional and an interstitial guest missed our mark against measurements. For O with Ti, V and Ta in Nb, r²SCAN binds too weakly by 0.19, 0.14 and 0.24 eV (27, 25 and 80%), so its mean error is 37% of their mean binding, where the mark was 30%. The signs and the order are right. Those measurements (Lauf and Altstetter, Acta Metall. 27, 1979) rest on a model of trapping in alloys of a few per cent. No other host, and no interstitial but O, was checked.", "known_errors": "The cell's size is probably the largest error. Going from 108 to 256 atoms moved r²SCAN's binding energy of the closest pair by 0.004 eV (2%) for Al–Al in Cu and 0.005 (10%) for Cu–Cu in Al, but by 0.08 (48%) for Ti–O in Al, whose greatest fell by 0.06 (60%). So one of under about 0.1 eV may be the cell's, even where the methods agree. Relaxing at the coarser settings can leave 0.02 eV, which is 20% of a weak binding of 0.1 eV. In five cases, denser meshes moved r²SCAN's by up to 0.024 eV (at most 14% of a case's largest), and the other two methods', with the shared correction, by up to 0.04 (at most 42%). In two, a higher cutoff with harder datasets moved them by up to 0.008 eV (5%). Those tests moved a lone guest's relaxation volume by up to 1.3 Å³ (20%). A harder search with the same potential, from another seed, found no lower pair in 6 of 6 cases. All these tests were in Al or Cu, but for one of the self-consistent mesh in Mo. Halving the smearing moves a binding energy by 0.005 eV on average (5% of a weak one), and by up to 0.025. No second code has repeated these values.", "host's_volume_per_atom_Å³": {"r²SCAN": 11.39, "PBEsol": 11.31, "RPBE": 12.41}, "lone_guests_in_r²SCAN": {"Zr": {"site": "in place of Cu", "neighbours_Å": "12 Cu at 2.63", "off_its_site_Å": 0.0, "Bader_charge": 1.51, "relaxation_volume_Å³": 11.6, "principal_elastic_dipoles_eV": [11.8, 11.8, 11.8]}, "H": {"site": "between the sites", "other_sites_tried_eV_above_it": {"off-centre in a vacancy of Cu": 0.87}, "neighbours_Å": "6 Cu at 1.83", "Bader_charge": -0.28, "relaxation_volume_Å³": 2.7, "principal_elastic_dipoles_eV": [2.7, 2.7, 2.7]}}, "pairs": [{"distance_Å": 2.07, "binding_energy_eV": {"r²SCAN": 0.053, "PBEsol": 0.029, "RPBE": 0.09}, "of_which_the_corrections_eV": {"for_images": 0.017, "to_the_densest_mesh": 0.011}, "r²SCAN": {"shared_neighbours": 4, "host's_largest_move_Å": 0.14, "Zr": {"neighbours_Å": "4 Cu at 2.60, 4 Cu at 2.64, 4 Cu at 2.70", "off_its_site_Å": 0.09, "Bader_charge": 1.51}, "H": {"neighbours_Å": "1 Cu at 1.70, 4 Cu at 1.88", "Bader_charge": -0.36}}}, {"distance_Å": 3.13, "binding_energy_eV": {"r²SCAN": -0.115, "PBEsol": -0.106, "RPBE": -0.1}, "of_which_the_corrections_eV": {"for_images": 0.015, "to_the_densest_mesh": 0.006}, "r²SCAN": {"shared_neighbours": 3, "host's_largest_move_Å": 0.12, "Zr": {"neighbours_Å": "3 Cu at 2.61, 6 Cu at 2.63, 3 Cu at 2.67", "off_its_site_Å": 0.04, "Bader_charge": 1.51}, "H": {"neighbours_Å": "6 Cu at 1.84", "Bader_charge": -0.27}}}, {"distance_Å": 4.07, "binding_energy_eV": {"r²SCAN": 0.023, "PBEsol": 0.016, "RPBE": 0.032}, "of_which_the_corrections_eV": {"for_images": 0.014, "to_the_densest_mesh": 0.002}, "r²SCAN": {"shared_neighbours": 1, "host's_largest_move_Å": 0.12, "Zr": {"neighbours_Å": "1 Cu at 2.62, 7 Cu at 2.63, 4 Cu at 2.64", "off_its_site_Å": 0.02, "Bader_charge": 1.5}, "H": {"neighbours_Å": "1 Cu at 1.79, 1 Cu at 1.82, 4 Cu at 1.84", "Bader_charge": -0.29}}}], "greatest_binding_energy_of_these_eV": {"r²SCAN": 0.053, "PBEsol": 0.029, "RPBE": 0.09}, "the_methods'_agreement": {"the_closest_form": "attracts in r²SCAN, PBEsol and RPBE", "each_method's_lowest_form": "attracts in r²SCAN, PBEsol and RPBE", "methods_that_prefer_another_form_than_r²SCAN's_by_over_0.02_eV": "none"}, "pairing_constant": {"about": "The number of pairs over the product of the lone guests' numbers, all three counted per host atom, in a dilute solution at equilibrium. It's summed over the listed forms that bind, each by its number of orientations, and has no vibrational or magnetic entropy, so it's good only to an order of magnitude at best. It's less sure where a lone guest rattles on its site, as F does in Cu, whose 24 orientations could as well count as one. The guests may not move fast enough to reach it.", "log10_at_100_°C": {"r²SCAN": 1.9, "PBEsol": 1.7, "RPBE": 2.2}, "log10_at_400_°C": {"r²SCAN": 1.7, "PBEsol": 1.6, "RPBE": 1.8}}, "atoms_near_r²SCAN's_lowest_pair_Å": "Zr 0.00 0.00 0.00; H 0.00 0.00 2.07; Cu 0.00 0.00 3.77; Cu 1.87 0.00 1.94; Cu -1.87 0.00 1.94; Cu 0.00 1.87 1.94; Cu 0.00 -1.87 1.94; Cu 1.89 0.00 -1.79; Cu -1.89 0.00 -1.79; Cu 0.00 1.89 -1.79; Cu 0.00 -1.89 -1.79; Cu 1.86 1.86 0.07; Cu -1.86 1.86 0.07; Cu 1.86 -1.86 0.07; Cu -1.86 -1.86 0.07; Cu 1.81 1.81 3.70; Cu -1.81 1.81 3.70; Cu 1.81 -1.81 3.70; Cu -1.81 -1.81 3.70", "run_times": ["a reference's energy against its size, by r²SCAN in VASP (1 atoms): 138 s on 32 vCPUs (AMD EPYC).", "a reference's energy against its size, by PBEsol in VASP (1 atoms): 50 s on 32 vCPUs (AMD EPYC).", "a reference's energy against its size, by RPBE in VASP (1 atoms): 55 s on 32 vCPUs (AMD EPYC).", "a relaxation by r²SCAN at the quick settings, in VASP, 12 runs (108 to 109 atoms): 539 to 3,254 s each on 32 vCPUs (AMD EPYC, Intel Xeon).", "the strained host, for its stiffness, by r²SCAN in VASP, 6 runs (1 atoms): 391 to 592 s each on 32 vCPUs (AMD EPYC).", "tests of the perfect cell for a distortion and a moment, by r²SCAN in VASP (108 atoms): 4,659 s on 32 vCPUs (AMD EPYC).", "a single point by r²SCAN at the final settings, and on a denser mesh with its density held, in VASP, 7 runs (108 to 109 atoms): 1,173 to 6,867 s each on 32 vCPUs (AMD EPYC, Intel Xeon).", "a search with the learned potential PET-MAD, 6 runs: 36 to 147 s each on 8 vCPUs (AMD EPYC, Intel Xeon).", "a single point by PBEsol at the final settings, in VASP, 6 runs (108 to 109 atoms): 366 to 2,469 s each on 32 vCPUs (AMD EPYC, Intel Xeon).", "a single point by RPBE at the final settings, in VASP, 6 runs (108 to 109 atoms): 449 to 1,854 s each on 32 vCPUs (AMD EPYC, Intel Xeon)."]}